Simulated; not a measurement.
{"formula": "HfTi2C3", "space_group": "Immm", "property": "orbital make-up of the electronic states", "method": {"name": "r²SCAN, with Löwdin's projections of the states", "program": "our DFT code", "known_error": "In our tests on 61 crystals, our DFT code and VASP agreed within 0.05 eV on a centre and 1 point on a share nine times in ten, but another choice of orbitals often changes a share by 10 to 60% of itself, and typically moves a centre by 0.1 eV, or by 0.3 for an early metal's d and 0.7 for a metal's p."}, "notes": ["Our DFT code projects the states on free atoms' orbitals, made orthogonal by Löwdin's method, and our own script averages over energy, so counts and shares are approximate.", "A shell's centre is the mean energy of the middle 80% of its filled states, over all its element's atoms, and its marks are the means around their 10% and 90% points. Its count includes its share of the bonds, so a formally empty shell has one too.", "Energies are from the Fermi level, and states are counted down to −17 eV. A shell may have gaps between its marks, so its centre is a mean and needn't be a level. Weight in a distant band can pull a mark far out, and the centre too.", "Densities of states are of both spins, and are converged to about 5%, except beside narrow peaks and in dips. Those at the Fermi level are averaged over about 0.1 eV, so beside a steep edge they take in its tail.", "The rest of the states lies in shells that aren't named, such as most elements' outer s, or in no orbital, as between the atoms. Most metals' empty p shells aren't projected on, so their neighbours' counts and shares take in part of that weight.", "These states are calculated without spin–orbit coupling, which would split Hf 5d."], "values": {"filled_shells": {"Hf 5d": {"electrons_per_atom": 2.9, "centre_eV": null, "lower_mark_eV": null, "upper_mark_eV": -1.6}, "Ti 3d": {"electrons_per_atom": 2.7, "centre_eV": null, "lower_mark_eV": null, "upper_mark_eV": -1.3}, "C 2p": {"electrons_per_atom": 3.3, "centre_eV": -2.96, "lower_mark_eV": -4.8, "upper_mark_eV": -1.3}}, "states_at_the_fermi_level_per_eV_per_atom": 0.13, "mean_states_per_eV_per_atom_in_ranges_from_the_fermi_level": {"−1.5 to 0 eV": 0.24, "−0.3 to 0 eV": 0.12, "0 to 0.3 eV": 0.14, "0 to 1.5 eV": 0.24}, "shares_at_the_fermi_level_percent": {"C 2p": 55, "Ti 3d": 32, "Hf 5d": 10, "the rest": 3}, "states_at_the_fermi_level_per_eV_per_atom_of_its_element": {"Hf 5d": 0.081, "Ti 3d": 0.12, "C 2p": 0.14}}, "structure": {"cell": {"a": 3.142, "b": 4.451, "c": 9.411}, "sites": [["Hf", "2a", 0, 0, 0], ["Ti", "4i", 0, 0, 0.3326], ["C", "2d", 0.5, 0, 0.5], ["C", "4j", 0.5, 0, 0.173]], "relaxed_in": "r²SCAN", "starting_structure": "a calculated one from the Alexandria database"}, "ground_state": {"method": "r²SCAN", "program": "our DFT code", "energy_above_hull_meV_per_atom": 49, "magnetic_order": "none"}, "notes_on_the_results": {"notes": ["Part of Hf 5d lies far down, among the s bands, which pull its lower mark down to −10.6 eV, and can pull its centre too, which comes out at −4.17 eV, so neither is given as a value.", "Part of Ti 3d lies far down, among the s bands, which pull its lower mark down to −7.9 eV, and can pull its centre too, which comes out at −2.94 eV, so neither is given as a value.", "Within 1.5 eV of the Fermi level the density of states, per eV and atom and averaged over about 0.1 eV, is highest (0.44) at the lower end of that range. Within 1.5 eV of the Fermi level it is lowest (0.11) at −0.20 eV."]}, "run_times": {"this_property": ["Our DFT code, r²SCAN single point with density of states (6 atoms, 12×12×12 k-mesh, 22×22×22 k-mesh for the density of states): 22 s on 16 vCPUs (AMD EPYC)."]}}